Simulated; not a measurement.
{"formula": "La2IrPt3Si4", "space_group": "P-4m2", "property": "plasma frequency and Fermi velocity", "method": {"name": "r²SCAN", "program": "The DFT code and BoltzTraP2 26.3.1", "known_error": "In our tests on 28 metals, its plasma frequencies missed the measured ones by 13% in the median and were mostly too high, most of all in the magnets Fe and FeSn, at 1.7 and 2.6 times the measured."}, "notes": ["BoltzTraP2 interpolated the bands from 720 irreducible k-points. The sums over the Fermi surface are at 300 K, without spin–orbit coupling. The plasma frequency is Drude's, unscreened. All electrons are taken to have one mean free path λ, which isn't calculated. Correlations that make electrons heavier are left out."], "structure": {"cell": {"a": 4.231, "c": 10.061}, "sites": [["La", "2g", 0, 0.5, 0.2564], ["Ir", "1a", 0, 0, 0], ["Pt", "1b", 0.5, 0.5, 0], ["Pt", "2g", 0, 0.5, 0.6219], ["Si", "1c", 0.5, 0.5, 0.5], ["Si", "1d", 0, 0, 0.5], ["Si", "2g", 0, 0.5, 0.8702]], "relaxed_in": "r²SCAN", "starting_structure": "a calculated one from the Alexandria database"}, "values": {"plasma_frequency_eV": 3.91, "rms_fermi_velocity_1e5_m_per_s": 4.27, "resistivity_times_mean_free_path_1e-16_ohm_m2": 14.9, "lowest_plasma_frequency_eV": 2.29, "highest_plasma_frequency_eV": 4.5, "resistivity_times_mean_free_path_along_best_axis_1e-16_ohm_m2": 11.4, "resistivity_times_mean_free_path_along_worst_axis_1e-16_ohm_m2": 38.7}, "ground_state": {"method": "r²SCAN", "program": "dft", "energy_above_hull_meV_per_atom": 21, "magnetic_order": "none"}, "notes_on_the_results": {"notes": ["The plasma frequency is 4.50 eV in the ab plane and 2.29 along c, with a root mean square of 3.91. On their own k-mesh, these sums have 0.58 states per eV and atom at the Fermi level.", "The resistivity times λ is 11.4 × 10⁻¹⁶ Ω m² in the ab plane and 38.7 along c, with a harmonic mean of 14.9."]}, "run_times": {"this_property": ["r²SCAN single point with band energies (10 atoms, 256 k-points, bands at 50 k-points): 17 s on 4 vCPUs (AMD EPYC).", "r²SCAN single point with band energies, 6 runs (10 atoms, 256 k-points): from 13 s (bands at 288 k-points) to 29 s (bands at 720 k-points) on 16 vCPUs (AMD EPYC), summing to 2.0 min.", "BoltzTraP2, band interpolation and Boltzmann transport, 4 runs (10 atoms, 6 bands): from 5 s (50 irreducible k-points) to 8 s (720 irreducible k-points) on 4 vCPUs (AMD EPYC), summing to 23 s.", "Together these used 34 vCPU-minutes."]}}